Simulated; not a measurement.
{"formula": "LiBa2Pb6", "space_group": "Fm-3m", "property": "plasma frequency and Fermi velocity", "method": {"name": "r²SCAN", "program": "The DFT code and BoltzTraP2 26.3.1", "known_error": "In our tests on 28 metals, its plasma frequencies missed the measured ones by 13% in the median and were mostly too high, most of all in the magnets Fe and FeSn, at 1.7 and 2.6 times the measured."}, "notes": ["BoltzTraP2 interpolated the bands from 73 irreducible k-points. The sums over the Fermi surface are at 300 K, without spin–orbit coupling. The plasma frequency is Drude's, unscreened. All electrons are taken to have one mean free path λ, which isn't calculated. Correlations that make electrons heavier are left out."], "values": {"plasma_frequency_eV": 2.96, "rms_fermi_velocity_1e5_m_per_s": 6.06, "resistivity_times_mean_free_path_1e-16_ohm_m2": 35.8}, "structure": {"cell": {"a": 10.522}, "sites": [["Li", "4a", 0, 0, 0], ["Ba", "8c", 0.25, 0.25, 0.25], ["Pb", "24e", 0.2803, 0, 0]], "relaxed_in": "r²SCAN", "starting_structure": "a calculated one from the Alexandria database"}, "ground_state": {"method": "r²SCAN", "program": "dft", "energy_above_hull_meV_per_atom": 11, "magnetic_order": "none"}, "notes_on_the_results": {"notes": ["On their own k-mesh, these sums have 0.30 states per eV and atom at the Fermi level.", "The remaining notes are on the crystal's structure and ground state.", "Spin–orbit coupling takes the ground state's density of states at the Fermi level from 0.30 to 0.47 per eV per atom."]}, "run_times": {"this_property": ["r²SCAN single point with band energies, 3 runs (9 atoms, 6×6×6 k-mesh): from 16 s (bands at 20 k-points) to 23 s (bands at 73 k-points) on 4 vCPUs (Intel Xeon), summing to 59 s.", "r²SCAN single point with band energies, 2 runs (9 atoms, 6×6×6 k-mesh, bands at 320 k-points): 16 to 27 s each on 16 vCPUs (Intel Xeon).", "BoltzTraP2, band interpolation and Boltzmann transport, 3 runs (9 atoms, 4 bands): from 5 s (20 irreducible k-points) to 5 s (73 irreducible k-points) on 4 vCPUs (AMD EPYC), summing to 15 s.", "Together these used 16 vCPU-minutes."]}}